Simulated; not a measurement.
{"formula": "Cs2FeVS4", "space_group": "Fddd", "property": "relaxed structure and formation energy", "method": {"name": "r²SCAN+rVV10", "program": "dft"}, "notes": ["A learned potential took the relaxation's first steps, and DFT finished it. No distortion of lower symmetry was looked for, except any that an order of spins or orbitals brings, so the crystal may be unstable against one.", "The hull is built from a list of measured and predicted phases of these elements, in the same method. Most of those were relaxed by a learned potential and then loosely by DFT, which in a few left the potential's cell as it was.", "In our tests the cohesive energies of 22 transition metals missed by 0.4 eV per atom on average, and a compound carries its elements' errors in proportion.", "Our list of phases has no other structure of this formula, so none was compared.", "Its gap is called direct or indirect in the zone of the magnetic cell, which is twice as large as the crystal's primitive cell and folds its bands.", "r²SCAN's large moments can open a gap in a chalcogenide or pnictide of Fe, Co or Ni that is really a metal, as FeSe is, though a real gap may also be over twice as wide.", "r²SCAN+rVV10 can choose the wrong magnetic order, or give one to a crystal that really has none."], "caution": "Some of these results are doubtful; see the notes after them.", "values": {"formation_energy_eV_per_atom": -1.305, "energy_above_hull_meV_per_atom": 0, "cohesive_energy_eV_per_atom": 4.27, "band_gap_eV": 0.88, "gap_is_direct": false, "least_direct_gap_eV": 0.95, "density_g_per_cm3": 3.58, "volume_Å3_per_atom": 29.01, "magnetic_order": "antiferromagnetic", "kind_of_order_is_decided_in_this_method": false, "net_moment_μB_per_formula_unit": 0.0, "dimensions_of_bonding": 3, "is_polar": false, "nearest_neighbours_Å": {"V–S": 2.2, "Fe–S": 2.27, "Cs–S": 3.52}, "neighbours": {"Cs": "8 S at 3.52 to 3.75 Å", "Fe": "4 S at 2.27 Å and 2 V at 2.75 Å [FeS₄ tetrahedron, angles 102 to 114°]", "V": "4 S at 2.20 Å and 2 Fe at 2.75 Å [VS₄ tetrahedron]", "S": "1 V at 2.20 Å, 1 Fe at 2.27 Å (V–S–Fe 76°) and 4 Cs at 3.52 to 3.75 Å"}, "lowest_mixture_of_other_formulas": [{"formula": "CsFeS2", "space_group": "Immm", "share_of_atoms": 0.5, "formation_energy_eV_per_atom": -1.096, "structure_is_from": "the Materials Project"}, {"formula": "Cs3VS4", "space_group": "Pnma", "share_of_atoms": 0.333, "formation_energy_eV_per_atom": -1.453, "structure_is_from": "the Materials Project"}, {"formula": "VS", "space_group": "P6_3/mmc", "share_of_atoms": 0.167, "formation_energy_eV_per_atom": -1.338, "structure_is_from": "the Materials Project"}], "energy_above_that_mixture_meV_per_atom": -50}, "structure": {"origin_choice": 2, "cell": {"a": 5.495, "b": 13.806, "c": 24.475}, "sites": [["Cs", "16g", 0.125, 0.125, 0.4488], ["Fe", "8a", 0.125, 0.125, 0.125], ["V", "8b", 0.125, 0.125, 0.625], ["S", "32h", 0.1156, 0.2842, 0.9255]], "relaxed_in": "r²SCAN+rVV10", "before_relaxation": {"source": "a guess, made by putting other elements into another crystal's structure, and relaxing or resizing it with learned potentials", "space_group": "Fddd", "origin_choice": 2, "cell": {"a": 5.565, "b": 14.158, "c": 25.084}, "sites": [["Cs", "16g", 0.125, 0.125, 0.4489], ["Fe", "8a", 0.125, 0.125, 0.125], ["V", "8b", 0.125, 0.125, 0.625], ["S", "32h", 0.1163, 0.2863, 0.9233]]}}, "notes_on_the_results": {"notes": ["Through its 4 S, Fe shares edges with 2 V. Through its 4 S, V shares edges with 2 Fe. That count leaves out Cs.", "The formation energy is relative to bcc Cs, ferromagnetic bcc Fe, bcc V and orthorhombic S₈.", "The relaxed crystal is itself among the listed phases, one built by analogy with a form of Cs₂FeCrS₄.", "The magnetic order is undecided, since the lowest states are too close to rank with confidence."], "on_the_method": {"known_error": "On compounds with a large volume per atom in our tests, it missed measured formation enthalpies by 0.06 eV per atom and volumes by 1.7% on average. Its competing phases and elements may have used any of our builds. Put on one zero, their energies agreed within 0.13 meV per atom in nine of ten, but about one magnetic run in fifty ended in another state."}}, "run_times": {"relaxation_and_ground_state": ["The learned potential PET-OMat, first guess at the structure, which DFT may not use (16 atoms): 9 s on 4 vCPUs (AMD EPYC).", "r²SCAN+rVV10 single point (16 atoms, 20 k-points, spin-polarised): 1.9 min on 4 vCPUs (Intel Xeon).", "r²SCAN+rVV10 single point (16 atoms, 48 k-points, spin-polarised, light settings): 28 s on 16 vCPUs (Intel Xeon).", "r²SCAN+rVV10 relaxation (16 atoms, 40 k-points, spin-polarised, 6 steps): 27 s on 16 vCPUs (Intel Xeon).", "r²SCAN+rVV10 single point, 14 runs (spin-polarised): from 10 s (16 atoms, 48 k-points, light settings) to 56 s (32 atoms, 36 k-points, light settings) on 16 vCPUs (Intel Xeon), summing to 7.5 min.", "r²SCAN+rVV10 single point (16 atoms, 48 k-points, light settings): 15 s on 4 vCPUs (Intel Xeon).", "r²SCAN+rVV10 single point with band energies, 2 runs (32 atoms, 40 k-points, spin-polarised): 88 s (bands at 30 k-points) and 3.3 min (bands at 75 k-points) on 16 vCPUs (Intel Xeon).", "Together these used 3.7 vCPU-hours."]}}